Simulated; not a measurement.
{"formula": "Cu3Au", "space_group": "Pm-3m", "property": "the elastic constants, and the bulk, shear and Young's moduli", "method": {"name": "small strains, starting from the crystal as relaxed in revPBE+D3", "program": "our DFT code", "run_in": "revPBE+D3", "as_run": ["Our DFT code strained the relaxed crystal, in revPBE+D3."], "in_general": "The cell is strained slightly along each independent direction, its atoms are relaxed, and the elastic constants are read from the stresses, in the ground state's own method and magnetic order. The moduli are Hill's means for a dense polycrystal at 0 K. They say how a perfect crystal gives at first, and nothing of when it yields or breaks. Our DFT code, VASP or ABINIT gives the forces and stresses, and our own scripts fit the constants to them. Outside our DFT code they also relax the atoms, and they correct VASP's stress for its cutoff."}, "notes": ["Our DFT code strained the relaxed crystal, in revPBE+D3."], "values": {"bulk_modulus_in_GPa": 178, "shear_modulus_in_GPa": 66, "Young's_modulus_in_GPa": 175}, "structure": {"cell": {"a": 3.689}, "sites": [["Cu", "3c", 0, 0.5, 0.5], ["Au", "1a", 0, 0, 0]], "relaxed_in": "revPBE+D3", "starting_structure": "a measured one from the Crystallography Open Database"}, "notes_on_the_results": {"notes": ["Elastic constants in GPa (atoms relaxed under strains of about 2%): C₁₁ = 227, C₁₂ = 153, C₄₄ = 95.8.", "A polycrystal, by Hill's mean: bulk modulus 178 GPa, shear modulus 65.5 GPa, Young's modulus 175 GPa, Poisson's ratio 0.34."]}, "run_times": {"this_calculation": ["Our DFT code, revPBE+D3 relaxation in a fixed cell for the elastic constants, 2 runs (4 atoms, 20×20×20 k-mesh, 1 step): 8 to 10 s each on 16 vCPUs (AMD EPYC)."]}}